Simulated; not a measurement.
{"formula": "Mg5Au2Ge", "space_group": "Pbam", "property": "relaxed structure and formation energy", "method": {"name": "r²SCAN", "program": "dft", "known_error": "On alloys and other crystals with few anions or none in our tests, it missed measured formation enthalpies by 0.05 eV per atom and volumes by 1.5% on average. Its competing phases and elements may have used any of our builds. Put on one zero, their energies agreed within 0.13 meV per atom in nine of ten, but about one magnetic run in fifty ended in another state."}, "notes": ["A learned potential took the relaxation's first steps, and DFT finished it. No distortion of lower symmetry was looked for, except any that an order of spins or orbitals brings, so the crystal may be unstable against one.", "The values with spin–orbit coupling rest on a further run, with no atom moved. All the others leave it out.", "The hull is built from a list of measured and predicted phases of these elements, in the same method. Most of those were relaxed by a learned potential and then loosely by DFT, which in a few left the potential's cell as it was.", "In our tests the cohesive energies of 22 transition metals missed by 0.4 eV per atom on average, and a compound carries its elements' errors in proportion.", "The states at the Fermi level are averaged over about 0.1 eV.", "A label such as Mg1 counts that element's sites, in the structure's order.", "The formation energy is relative to hcp Mg, fcc Au and diamond Ge.", "Our list of phases has no other structure of this formula, so none was compared."], "structure": {"cell": {"a": 6.344, "b": 11.209, "c": 4.345}, "sites": [["Mg", "2a", 0, 0, 0], ["Mg", "4g", 0.1484, 0.2744, 0], ["Mg", "4h", 0.1684, 0.6001, 0.5], ["Au", "4h", 0.0807, 0.8432, 0.5], ["Ge", "2c", 0, 0.5, 0]], "relaxed_in": "r²SCAN", "before_relaxation": {"source": "a calculated one from the Alexandria database", "space_group": "Pbam", "cell": {"a": 6.356, "b": 11.273, "c": 4.4}, "sites": [["Mg", "2a", 0, 0, 0], ["Mg", "4g", 0.1442, 0.2727, 0], ["Mg", "4h", 0.1705, 0.5996, 0.5], ["Au", "4h", 0.0879, 0.843, 0.5], ["Ge", "2c", 0, 0.5, 0]]}}, "values": {"formation_energy_eV_per_atom": -0.402, "energy_above_hull_meV_per_atom": 77, "cohesive_energy_eV_per_atom": 2.81, "band_gap_eV": 0.0, "states_at_fermi_level_per_eV_per_atom": 0.28, "unenhanced_sommerfeld_coefficient_mJ_per_K2_per_mol_of_atoms": 0.66, "density_g_per_cm3": 6.32, "volume_Å3_per_atom": 19.31, "magnetic_order": "none", "formation_energy_with_spin_orbit_eV_per_atom": -0.408, "band_gap_with_spin_orbit_eV": 0.0, "states_at_fermi_level_with_spin_orbit_per_eV_per_atom": 0.28, "dimensions_of_bonding": 3, "is_polar": false, "nearest_neighbours_Å": {"Mg–Ge": 2.67, "Mg–Au": 2.69}, "neighbours": {"Mg1": "4 Au at 2.84 Å, 2 Ge at 3.17 Å and 8 Mg (2 at 3.22, 4 at 3.23 and 2 at 3.37 Å)", "Mg2": "1 Ge at 2.70 Å, 4 Au (2 at 2.88 and 2 at 2.93 Å) and 8 Mg at 3.15 to 3.37 Å", "Mg3": "2 Ge at 2.67 Å, 3 Au (1 at 2.69, 1 at 2.78 and 1 at 3.29 Å) and 7 Mg at 3.10 to 3.28 Å", "Au": "9 Mg (8 at 2.69 to 2.93 and 1 at 3.29 Å)", "Ge": "8 Mg (4 at 2.67, 2 at 2.70 and 2 at 3.17 Å) [cube; 2 more Mg at 3.80 Å]"}, "shortest_distances_of_other_pairs_Å": {"Au–Au": 3.66, "Au–Ge": 3.86}, "lowest_mixture_of_other_formulas": [{"formula": "Mg5Au3", "space_group": "I4/mcm", "share_of_atoms": 0.5, "formation_energy_eV_per_atom": -0.542, "structure_is_from": "Alexandria"}, {"formula": "Mg2Ge", "space_group": "Fm-3m", "share_of_atoms": 0.375, "formation_energy_eV_per_atom": -0.351, "structure_is_from": "the Materials Project"}, {"formula": "MgAu", "space_group": "Pm-3m", "share_of_atoms": 0.125, "formation_energy_eV_per_atom": -0.61, "structure_is_from": "the Materials Project"}], "energy_above_that_mixture_meV_per_atom": 77}, "notes_on_the_results": {"notes": ["No moments survive from a start with parallel spins."]}, "run_times": {"relaxation_and_ground_state": ["The learned potential PET-MAD, first guess at the structure, which DFT may not use (16 atoms): 16 s on 4 vCPUs (Intel Xeon).", "r²SCAN single point, 2 runs (16 atoms): 23 s (36 k-points, spin-polarised) and 25 s (96 k-points, light settings) on 4 vCPUs (Intel Xeon).", "r²SCAN single point, 2 runs (16 atoms): 6 s (288 k-points) and 19 s (96 k-points, spin-polarised, light settings) on 16 vCPUs.", "r²SCAN relaxation, 2 runs (16 atoms): 18 s (120 k-points, 5 steps) and 32 s (288 k-points, 4 steps) on 16 vCPUs (Intel Xeon).", "r²SCAN single point with band energies (16 atoms, 144 k-points, bands at 165 k-points): 32 s on 16 vCPUs (Intel Xeon).", "r²SCAN single point with density of states (16 atoms, 64 k-points, 512-point k-mesh for the density of states): 22 s on 16 vCPUs (Intel Xeon).", "r²SCAN+SOC single point with density of states (16 atoms, 64 k-points, 512-point k-mesh for the density of states): 61 s on 16 vCPUs (Intel Xeon).", "Together these used 55 vCPU-minutes."]}}